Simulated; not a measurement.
{"formula": "MnFeSb", "space_group": "F-43m", "property": "Mössbauer parameters", "of": {"nucleus": "121Sb"}, "method": {"name": "r²SCAN", "program": "dft", "known_error": "These runs use the DFT code's usual PAW data, as the ground state did."}, "notes": ["The parameters are for atoms at rest. Velocities are for the γ ray of 37.13 keV.", "The hyperfine field rests on the calculated magnetic order, leaves out its orbital and dipolar parts, and isn't given as a value. At Sb in Pd₂MnSb it was 15% too large (Phys. Rev. C 13, OSTI 7362589).", "The values leave out spin–orbit coupling.", "The remaining notes are on the crystal's structure and ground state.", "r²SCAN puts the magnetic metals Cr, Fe and Co too low in energy beside many of their compounds, so one that has been made can seem unstable, most of all where that element is among its competing phases.", "r²SCAN can give a metal moments that are too large, or that the real one lacks, and can choose the wrong order.", "r²SCAN's large moments on Mn made several metals' volumes over 5% too large in our tests."], "structure": {"cell": {"a": 6.012}, "sites": [["Mn", "4a", 0, 0, 0], ["Fe", "4c", 0.25, 0.25, 0.25], ["Sb", "4b", 0.5, 0.5, 0.5]], "relaxed_in": "r²SCAN", "starting_structure": "a calculated one from the Open Quantum Materials Database"}, "values": {"sites": {"Sb": {"isomer_shift_mm_per_s": 2.15, "quadrupole_coupling_mm_per_s": 0, "contact_hyperfine_field_T": null}}}, "ground_state": {"method": "r²SCAN", "program": "dft", "energy_above_hull_meV_per_atom": 169, "magnetic_order": "ferrimagnetic"}, "notes_on_the_results": {"notes": ["At Sb the calculation gives a contact hyperfine field of +40.4 T, counted as positive along the crystal's net spin moment.", "The isomer shift is against InSb, from the density at the nucleus by a straight line that is fitted to the measured shifts of 16 sites. How well it ranks similar crystals hasn't been tested.", "The remaining notes are on the crystal's structure and ground state.", "Another structure of this formula, one built by analogy in space group P4/nmm, lies 54 meV per atom below the crystal."]}, "run_times": {"this_property": ["r²SCAN single point with electric field gradients (3 atoms, 26×26×26 k-mesh, spin-polarised): 97 s on 4 vCPUs (Intel Xeon).", "r²SCAN single point with electric field gradients on a coarser k-mesh as a check (3 atoms, 19×19×19 k-mesh, spin-polarised): 69 s on 4 vCPUs (Intel Xeon).", "Together these used 11 vCPU-minutes."]}}